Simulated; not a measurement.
{"formula": "Na3Bi", "space_group": "P-3c1", "property": "point defect", "of": {"defect": "Bi vacancy"}, "method": {"name": "HSE06 supercell at one k-point, with the atoms held where r²SCAN+rVV10 left them after a search in PBEsol, and corrected for its size", "program": "VASP 6.6.1, with our DFT code for the band gap and the permittivities, and pydefect 0.10.1 for the correction", "known_error": "Seven anion vacancies' levels were 0.5 eV from measured ones on average."}, "notes": ["The remaining notes are on the crystal's structure and ground state.", "Without spin–orbit coupling, the gap in r²SCAN+rVV10 of a compound of Pb, Bi or Po can be far wider than the real one, as it is in PbTe and Bi₂Te₃.", "With spin–orbit coupling a gap in r²SCAN+rVV10 is usually too narrow, so it needn't be nearer the real one than the gap without."], "caution": "Some of these results are doubtful; see the notes after them.", "structure": {"cell": {"a": 9.35, "c": 9.584}, "sites": [["Na", "2a", 0, 0, 0.25], ["Na", "4d", "1/3", "2/3", 0.2169], ["Na", "12g", 0.0239, 0.3467, 0.4166], ["Bi", "6f", 0.6651, 0, 0.25]], "relaxed_in": "r²SCAN+rVV10", "starting_structure": "a calculated one from the Materials Cloud three-dimensional crystals database, as copied in the data set Massive Atomic Diversity"}, "values": {"host_band_gap_eV": 0.23, "stable_charges": null, "transition_levels": [{"charges": "+2/+1", "above_valence_band_eV": null, "below_conduction_band_eV": null}, {"charges": "+1/0", "above_valence_band_eV": null, "below_conduction_band_eV": null}]}, "ground_state": {"method": "r²SCAN+rVV10", "program": "our DFT code", "energy_above_hull_meV_per_atom": 0, "magnetic_order": "none"}, "notes_on_the_results": {"notes": ["Charges from +3 to +1 were calculated, in a supercell of 72 atoms whose images lie 9.6 Å apart. There, at one mean-value k-point, away from Γ, VASP relaxed six defect structures with PBEsol, and then, with r²SCAN+rVV10, the best at each charge that the defect held. A relaxation stops, often at its first step in the second functional, once it is predicted to gain under 4 meV more in the first or 8 meV in the second, and that gain is counted. One that runs out of steps may have up to 50 meV left. The size correction (after Kumagai and Oba) uses a static permittivity taken as 13.1 to 14.7 by axis. In our DFT code's perturbation theory with r²SCAN a polar vibration is too near zero in frequency to fix the permittivity, and that vibration is taken as real and very soft. That functional gives this crystal a direct gap of only 0.29 eV, so the permittivity is a rough one, from a coarse k-mesh that avoids the points of high symmetry.", "VASP then ran HSE06 on three of the defect's structures and on the perfect cell, with the atoms held. Those are the states that were stable in r²SCAN or might become so, and the hybrid hasn't tested any other charge. The valence-band top is the perfect cell's highest level, moved by r²SCAN's step from its k-point to the true top, and the gap of 0.2 eV is HSE06's by our DFT code. Spin–orbit coupling is left out, and may narrow that gap by up to about 1 eV.", "As the Fermi level rises through the gap, the defect's charge seems to go from +2 to +1, then 0. (+2/+1) isn't settled: at a charge of +1, a further electron may well be held like the one before it, but this method can't show by how much. (+1/0) isn't settled: at a charge of +1, a further electron may well be held like the one before it, but this method can't show by how much. It isn't known whether the defect can turn negative.", "Counting from the valence-band top, the study from r²SCAN+rVV10's energies, in the same gap, has (+2/+1) not settled; (+1/0) not settled. Not all of that study's levels are settled.", "At a charge of +2, with one unpaired electron and 62% of the atoms' spin on seven Bi, its 11 nearest Na (at first 3.13 to 3.67 Å away) move by up to 0.5 Å outwards.", "These further numbers aren't settled. By HSE06's own states, at +3, +2 and +1, (+2/+1) lies 0.04 eV inside the conduction band."]}, "run_times": {"this_property": ["Our DFT code, r²SCAN single point (24 atoms, 18 k-points): 17 s on 4 vCPUs (AMD EPYC).", "Our DFT code, r²SCAN single point (24 atoms, 4×4×4 k-mesh): 10 s on 16 vCPUs (AMD EPYC).", "Our DFT code, r²SCAN single point with band energies (24 atoms, 48 k-points, bands at 39 k-points): 16 s on 16 vCPUs (AMD EPYC).", "Our DFT code, r²SCAN single point with band energies, 2 runs (24 atoms): 25 s (3×3×3 k-mesh, bands at 4 k-points) and 31 s (48 k-points, bands at 3 k-points) on 4 vCPUs.", "Our DFT code, HSE06 single point (24 atoms, 3×3×3 k-mesh): 57 s on 32 vCPUs (AMD EPYC).", "Our DFT code, HSE06 single point with band energies, 2 runs (24 atoms, 3×3×3 k-mesh, bands at 4 k-points): 3.7 to 4.2 min each on 32 vCPUs (Intel Xeon).", "Our DFT code, r²SCAN DFPT permittivity and Born charges with their ground state (24 atoms, 18 k-points): 10 min on 16 vCPUs (Intel Xeon).", "Our DFT code, r²SCAN DFPT Γ-point phonons with their ground state (24 atoms, 18 k-points): 38 min on 16 vCPUs (Intel Xeon).", "pydefect, finite-size charge corrections, 12 runs: 2 to 3 s each on 4 vCPUs (AMD EPYC), summing to 29 s.", "Its runs, timed or not, include those on the perfect crystal, and the semilocal search for the defect's structures."]}}